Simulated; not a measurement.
{"material": "Rh₂Si on AlN(0001)", "family": "contacts to nitride semiconductors", "design": {"semiconductor": "AlN", "face": "(0001)", "contact": "Rh2Si"}, "name": "Rh₂Si on AlN(0001)", "semiconductor": "AlN", "semiconductor_face": "(0001)", "contact": "Rh2Si", "contact_structure": "Co₂Si type", "contact_space_group": "Pnma", "spin": "none, so any magnetic order is left out", "terminating_element": null, "segregated_element": null, "method": "Periodic cells of alternating semiconductor and contact, each with two interfaces and its own orientation of the contact, which takes the strain. The learned potential PET-MAD chose each cell's endings and arrangement. Our DFT code then relaxed all but the semiconductor's middle in r²SCAN (PAW, 480 eV). A barrier joins r²SCAN's Fermi level to the bulk's HSE06 band edges through the electrostatic potential in that middle, with spin–orbit coupling in the valence edge. It is the named face's, and the interface energy is the mean of that face's and the opposite one's. The interface energy is against the bulk semiconductor and the strained contact, whose strain energy is the learned potential's, at the chemical potentials given, which are in the middle of any range that is left free, and against the pure element for any added atoms. That with no reservoir has each cell at the potentials that favour it least, of those that the two crystals allow. A relaxation has settled once its forces are under 0.12 eV/Å and the next step promises under 0.03 eV, or once they are under 0.35 eV/Å and two steps have gained under 0.03 eV.", "check_against_measurements": {"summary": "This method failed its comparison with measurements on such contacts. Against published electron barriers of 13 contacts on GaN and AlN, it was 1.16 eV off (root mean square), though studies of n-type and p-type layers differ by more than that among themselves. Within one study, the difference between two contacts was 1.00 eV off, which is worse than the 0.42 eV of predicting none. AlGaN₂, BN, most compounds and interface energies are unchecked. That comparison came before the search was made to favour stoichiometric faces, and a rerun of most of its cases was still worse than predicting none. The calculated gaps of GaN and AlN are 3.15 and 5.61 eV, against a measured 3.43 (Liu et al., MRS Proceedings) and 6.02 (Physical Review B 82, 075208, 2010). So these values are this method's, and aren't known to be a real contact's.", "properties": {}}, "notes": ["on this polar face the barrier is rough, as the potential's slope in the semiconductor's middle is followed in a straight line to the face", "every interface is clean and at 0 K; the search lets the outer 3 to 4 Å of each crystal mix, which for a reactive metal can take up most or all of the contact, as that may be only 11 Å thick", "the search is short and can miss the lowest arrangement, and the barriers have no image lowering or band bending", "the k-mesh is shifted to leave out the zone's centre, so states at a band's very edge aren't sampled; a negative barrier means that the Fermi level lies in the band, and its size is rough", "VASP supplied the band edges' small steps from the k-mesh to the true extrema, and the spin–orbit shift", "in choosing the cells, any more or less N than a stoichiometric face has was priced at whichever end of the semiconductor's range of chemical potentials favours it least", "the search could add or remove outer atoms, so the element that meets the contact needn't be the one that usually ends this face"], "electron_barrier_eV": 2.76, "hole_barrier_eV": 2.85, "hse06_band_gap_eV": 5.61, "interface_energy_J_per_m2": 2.12, "interface_energy_with_no_reservoir_J_per_m2": 2.53, "values_are": "means over the cells", "cells_without_a_result": 0, "barrier_standard_error_eV": 0.19, "barrier_standard_error_is": "from the 0.27 eV by which such a contact's cells usually scatter", "chemical_potentials_against_the_elements_eV": {"Al": -1.63, "N": -1.63, "Rh": -0.56, "Si": -1.12}, "cells": [{"contact_face": "(100)", "contact_strains_percent": [4.8, -3.4], "area_angstrom2": 58.5, "formula": "Al63N63Rh34Si21", "electron_barrier_eV": 2.74, "hole_barrier_eV": 2.87, "interface_energy_J_per_m2": 2.02, "rough_electron_barrier_at_the_opposite_face_eV": 2.32, "k_mesh": [4, 4, 1], "largest_force_eV_per_angstrom": 0.106, "relaxation_settled": true, "thickest_mixed_layer_angstrom": 0.0, "contact_atoms": 55, "contact_atoms_over_3.6_angstrom_from_the_semiconductors": 37, "structure_from_the_learned_potential": {"lattice_angstrom": [[-1.553, 8.069, 0.0], [-6.212, -5.38, 0.0], [-1.755, 3.234, 35.575]], "species": ["Si", "Si", "Si", "Si", "Rh", "Rh", "Rh", "Rh", "Rh", "Rh", "Rh", "Rh", "Si", "Si", "Si", "Si", "Si", "N", "N", "N", "N", "N", "N", "N", "Al", "Al", "Al", "Al", "Al", "Al", "Al", "N", "N", "N", "N", "N", "N", "N", "Al", "Al", "Al", "Al", "Al", "Al", "Al", "N", "N", "N", "N", "N", "N", "N", "Al", "Al", "Al", "Al", "Al", "Al", "Al", "N", "N", "N", "N", "N", "N", "N", "Al", "Al", "Al", "Al", "Al", "Al", "Al", "N", "N", "N", "N", "N", "N", "N", "Al", "Al", "Al", "Al", "Al", "Al", "Al", "N", "N", "N", "N", "N", "N", "N", "Al", "Al", "Al", "Al", "Al", "Al", "Al", "N", "N", "N", "N", "N", "N", "N", "Al", "Al", "Al", "Al", "Al", "Al", "Al", "N", "N", "N", "N", "N", "N", "N", "Al", "Al", "Al", "Al", "Al", "Al", "Al", "N", "N", "N", "N", "N", "N", "N", "Al", "Al", "Al", "Al", "Al", "Al", "Al", "Rh", "Rh", "Si", "Si", "Rh", "Si", "Si", "Rh", "Rh", "Rh", "Rh", "Rh", "Rh", "Rh", "Si", "Si", "Si", "Si", "Rh", "Rh", "Rh", "Rh", "Rh", "Rh", "Rh", "Rh", "Si", "Si", "Si", "Si", "Rh", "Rh", "Rh", "Rh", "Rh", "Rh", "Rh", "Rh"], "cartesian_positions_angstrom": [[-2.871, -1.767, -14.908], [-3.738, 2.347, -14.738], [-6.57, -0.379, -14.918], [-5.863, -4.401, -14.822], [-5.292, 4.192, -13.986], [-4.401, -0.269, -13.716], [-1.72, 0.852, -13.562], [-6.435, 1.632, -13.516], [-6.072, -2.4, -13.389], [-2.039, 4.614, -13.361], [-2.23, -1.793, -12.58], [-3.956, 2.31, -12.411], [-6.266, -0.207, -12.144], [-0.296, -0.347, -12.128], [-4.307, -2.674, -12.03], [-1.724, 2.714, -12.02], [-3.177, 0.208, -11.826], [-0.038, -0.026, -10.374], [-6.203, -0.059, -10.359], [-4.614, -2.709, -10.281], [-4.642, 2.699, -10.24], [-1.526, 2.691, -10.248], [-3.126, 5.42, -10.241], [-3.134, 0.033, -10.097], [-6.171, 1.799, -9.771], [-6.191, -3.612, -9.705], [-4.591, 4.453, -9.675], [-1.605, 4.521, -9.695], [-4.68, -0.923, -9.602], [-1.568, -0.936, -9.617], [-3.14, 1.861, -9.597], [-6.224, 1.778, -7.848], [-6.201, -3.599, -7.823], [-1.548, 4.483, -7.804], [-4.675, -0.905, -7.758], [-4.663, 4.484, -7.772], [-1.549, -0.884, -7.75], [-3.096, 1.805, -7.733], [-4.674, 2.689, -7.178], [-3.108, 5.376, -7.169], [-7.754, 2.684, -7.172], [-1.538, 2.694, -7.166], [-6.227, 0.008, -7.166], [-4.657, -2.705, -7.158], [-3.106, 0.007, -7.149], [-4.662, -2.692, -5.278], [-6.216, 0.004, -5.283], [-3.109, -0.003, -5.27], [-4.667, 2.686, -5.285], [0.006, 0.002, -5.286], [-1.543, 2.69, -5.282], [-3.104, 5.376, -5.28], [-6.211, -3.588, -4.666], [-1.554, 4.482, -4.669], [-4.662, -0.897, -4.67], [-6.212, 1.794, -4.666], [-1.552, -0.898, -4.674], [-3.107, 1.796, -4.677], [-4.659, 4.48, -4.674], [-6.212, -3.586, -2.781], [-1.553, 4.483, -2.781], [-4.659, -0.897, -2.781], [-6.212, 1.793, -2.781], [-1.553, -0.897, -2.781], [-3.106, 1.793, -2.781], [-4.659, 4.483, -2.781], [-4.659, -2.69, -2.193], [-6.212, 0.0, -2.193], [-3.106, 0.0, -2.193], [-4.659, 2.69, -2.193], [0.0, 0.0, -2.193], [-1.553, 2.69, -2.193], [-3.106, 5.38, -2.193], [-4.659, -2.69, -0.294], [-6.212, 0.0, -0.294], [-3.106, 0.0, -0.294], [-4.659, 2.69, -0.294], [0.0, 0.0, -0.294], [-1.553, 2.69, -0.294], [-3.106, 5.38, -0.294], [-6.212, -3.586, 0.294], [-1.553, 4.483, 0.294], [-4.659, -0.897, 0.294], [-6.212, 1.793, 0.294], [-1.553, -0.897, 0.294], [-3.106, 1.793, 0.294], [-4.659, 4.483, 0.294], [-6.212, -3.586, 2.193], [-1.553, 4.483, 2.193], [-4.659, -0.897, 2.193], [-6.212, 1.793, 2.193], [-1.553, -0.897, 2.193], [-3.106, 1.793, 2.193], [-4.659, 4.483, 2.193], [-4.659, -2.69, 2.781], [-6.212, 0.0, 2.781], [-3.106, 0.0, 2.781], [-4.659, 2.69, 2.781], [0.0, 0.0, 2.781], [-1.553, 2.69, 2.781], [-3.106, 5.38, 2.781], [-4.661, -2.688, 4.687], [-6.215, -0.003, 4.686], [-3.108, -0.002, 4.692], [-4.658, 2.695, 4.694], [0.002, 0.003, 4.688], [-1.549, 2.687, 4.684], [-3.105, 5.378, 4.689], [-6.211, -3.584, 5.268], [-1.554, 4.477, 5.265], [-4.665, -0.898, 5.267], [-6.213, 1.789, 5.258], [-1.55, -0.897, 5.26], [-3.1, 1.796, 5.262], [-4.662, 4.493, 5.266], [-6.208, 1.783, 7.167], [-1.544, -0.895, 7.168], [-3.097, 1.796, 7.173], [-1.555, 4.472, 7.174], [-4.67, -0.901, 7.185], [-4.667, 4.506, 7.19], [-6.207, -3.582, 7.189], [-4.658, 2.697, 7.701], [-3.106, -0.005, 7.718], [-7.753, 2.691, 7.731], [-3.09, 5.384, 7.742], [-6.228, -0.007, 7.755], [-4.672, -2.682, 7.769], [-1.548, 2.69, 7.773], [-4.654, 2.73, 9.612], [-3.112, -0.016, 9.619], [-7.731, 2.673, 9.647], [-3.08, 5.388, 9.66], [-6.249, -0.008, 9.678], [-1.558, 2.668, 9.707], [-4.708, -2.687, 9.761], [-4.627, 4.503, 10.199], [-3.154, 1.761, 10.204], [-6.173, 1.788, 10.24], [-1.549, -0.871, 10.231], [-4.667, -0.824, 10.275], [-6.264, -3.654, 10.366], [-1.569, 4.46, 10.371], [-4.254, -2.519, 12.151], [-4.815, 1.521, 12.401], [-3.489, 6.022, 12.674], [-2.478, 2.017, 12.674], [-1.01, 0.176, 12.553], [-6.458, 3.285, 12.817], [-5.743, -0.671, 12.875], [-1.877, 4.292, 12.908], [-4.378, 3.802, 13.824], [-3.446, -0.362, 13.768], [-6.313, -2.974, 13.938], [-7.048, 1.209, 13.99], [-2.607, 2.023, 14.976], [-3.315, 5.986, 15.096], [-4.142, -2.491, 14.79], [-4.92, 1.58, 15.043], [-0.982, 0.213, 15.209], [-1.716, 4.234, 15.51], [-6.455, 3.36, 15.645], [-5.604, -0.681, 15.541], [-3.792, 3.78, 16.657], [-2.993, -0.12, 16.556], [-0.596, 2.418, 16.776], [-1.305, 6.389, 16.825], [-4.137, -2.487, 17.208], [-4.974, 1.504, 17.434], [-3.445, 6.033, 17.769], [-2.674, 1.96, 17.891], [-6.575, 3.344, 18.001], [-5.796, -0.766, 17.965], [-1.051, 0.202, 18.438], [-1.836, 4.249, 18.49], [-4.753, 3.657, 19.401], [-3.868, -0.402, 19.274], [-5.804, -2.774, 19.439], [-6.706, 1.224, 19.566], [-3.318, 6.028, 20.073], [-2.436, 2.036, 20.202]]}, "structure_relaxed_in_r2scan": {"lattice_angstrom": [[-1.553, 8.069, 0.0], [-6.212, -5.38, 0.0], [-1.579, 3.125, 35.566]], "species": ["Si", "Si", "Si", "Si", "Rh", "Rh", "Rh", "Rh", "Rh", "Rh", "Rh", "Rh", "Si", "Si", "Si", "Si", "Si", "N", "N", "N", "N", "N", "N", "N", "Al", "Al", "Al", "Al", "Al", "Al", "Al", "N", "N", "N", "N", "N", "N", "N", "Al", "Al", "Al", "Al", "Al", "Al", "Al", "N", "N", "N", "N", "N", "N", "N", "Al", "Al", "Al", "Al", "Al", "Al", "Al", "N", "N", "N", "N", "N", "N", "N", "Al", "Al", "Al", "Al", "Al", "Al", "Al", "N", "N", "N", "N", "N", "N", "N", "Al", "Al", "Al", "Al", "Al", "Al", "Al", "N", "N", "N", "N", "N", "N", "N", "Al", "Al", "Al", "Al", "Al", "Al", "Al", "N", "N", "N", "N", "N", "N", "N", "Al", "Al", "Al", "Al", "Al", "Al", "Al", "N", "N", "N", "N", "N", "N", "N", "Al", "Al", "Al", "Al", "Al", "Al", "Al", "N", "N", "N", "N", "N", "N", "N", "Al", "Al", "Al", "Al", "Al", "Al", "Al", "Rh", "Rh", "Si", "Si", "Rh", "Si", "Si", "Rh", "Rh", "Rh", "Rh", "Rh", "Rh", "Rh", "Si", "Si", "Si", "Si", "Rh", "Rh", "Rh", "Rh", "Rh", "Rh", "Rh", "Rh", "Si", "Si", "Si", "Si", "Rh", "Rh", "Rh", "Rh", "Rh", "Rh", "Rh", "Rh"], "cartesian_positions_angstrom": [[-3.033, -1.587, -15.092], [-3.894, 2.39, -14.719], [-6.763, -0.247, -14.874], [-5.962, -4.217, -14.877], [-5.364, 4.286, -14.069], [-4.499, -0.036, -13.868], [-1.752, 0.97, -13.53], [-6.524, 1.789, -13.476], [-6.119, -2.248, -13.362], [-2.034, 4.835, -13.093], [-2.416, -1.64, -12.811], [-3.998, 2.368, -12.367], [-6.208, -0.083, -12.13], [-0.417, -0.332, -12.126], [-4.341, -2.666, -12.061], [-1.758, 2.788, -11.995], [-3.261, 0.26, -11.863], [-0.073, -0.032, -10.365], [-6.174, -0.032, -10.328], [-4.61, -2.712, -10.289], [-4.657, 2.703, -10.166], [-1.529, 2.699, -10.217], [-3.098, 5.401, -10.093], [-3.144, 0.032, -10.121], [-6.192, 1.812, -9.759], [-6.195, -3.613, -9.716], [-4.591, 4.458, -9.659], [-1.572, 4.52, -9.67], [-4.67, -0.926, -9.606], [-1.585, -0.936, -9.611], [-3.143, 1.858, -9.606], [-6.234, 1.774, -7.817], [-6.195, -3.603, -7.811], [-1.523, 4.471, -7.763], [-4.666, -0.909, -7.744], [-4.671, 4.483, -7.737], [-1.553, -0.874, -7.727], [-3.092, 1.801, -7.72], [-4.675, 2.686, -7.193], [-3.1, 5.373, -7.2], [-7.756, 2.685, -7.17], [-1.532, 2.685, -7.168], [-6.217, 0.004, -7.16], [-4.657, -2.707, -7.155], [-3.104, 0.008, -7.149], [-4.663, -2.692, -5.264], [-6.209, 0.004, -5.268], [-3.109, -0.005, -5.259], [-4.665, 2.683, -5.281], [0.007, 0.001, -5.272], [-1.541, 2.684, -5.27], [-3.099, 5.374, -5.282], [-6.209, -3.59, -4.67], [-1.552, 4.481, -4.683], [-4.66, -0.898, -4.674], [-6.208, 1.795, -4.674], [-1.55, -0.903, -4.685], [-3.107, 1.794, -4.686], [-4.654, 4.479, -4.689], [-6.212, -3.586, -2.781], [-1.553, 4.483, -2.781], [-4.659, -0.897, -2.781], [-6.212, 1.793, -2.781], [-1.553, -0.897, -2.781], [-3.106, 1.793, -2.781], [-4.659, 4.483, -2.781], [-4.659, -2.69, -2.193], [-6.212, 0.0, -2.193], [-3.106, 0.0, -2.193], [-4.659, 2.69, -2.193], [0.0, 0.0, -2.193], [-1.553, 2.69, -2.193], [-3.106, 5.38, -2.193], [-4.659, -2.69, -0.294], [-6.212, 0.0, -0.294], [-3.106, 0.0, -0.294], [-4.659, 2.69, -0.294], [0.0, 0.0, -0.294], [-1.553, 2.69, -0.294], [-3.106, 5.38, -0.294], [-6.212, -3.586, 0.294], [-1.553, 4.483, 0.294], [-4.659, -0.897, 0.294], [-6.212, 1.793, 0.294], [-1.553, -0.897, 0.294], [-3.106, 1.793, 0.294], [-4.659, 4.483, 0.294], [-6.212, -3.586, 2.193], [-1.553, 4.483, 2.193], [-4.659, -0.897, 2.193], [-6.212, 1.793, 2.193], [-1.553, -0.897, 2.193], [-3.106, 1.793, 2.193], [-4.659, 4.483, 2.193], [-4.659, -2.69, 2.781], [-6.212, 0.0, 2.781], [-3.106, 0.0, 2.781], [-4.659, 2.69, 2.781], [0.0, 0.0, 2.781], [-1.553, 2.69, 2.781], [-3.106, 5.38, 2.781], [-4.662, -2.69, 4.678], [-6.214, -0.004, 4.677], [-3.11, -0.003, 4.682], [-4.658, 2.695, 4.684], [0.002, 0.002, 4.679], [-1.55, 2.687, 4.676], [-3.106, 5.379, 4.679], [-6.212, -3.585, 5.278], [-1.555, 4.478, 5.273], [-4.665, -0.901, 5.276], [-6.212, 1.788, 5.265], [-1.551, -0.897, 5.269], [-3.101, 1.794, 5.268], [-4.663, 4.493, 5.274], [-6.206, 1.781, 7.157], [-1.545, -0.895, 7.163], [-3.099, 1.793, 7.163], [-1.559, 4.471, 7.169], [-4.672, -0.905, 7.18], [-4.67, 4.506, 7.18], [-6.211, -3.586, 7.182], [-4.658, 2.697, 7.72], [-3.108, -0.007, 7.739], [-7.75, 2.685, 7.756], [-3.095, 5.386, 7.766], [-6.229, -0.009, 7.775], [-4.678, -2.687, 7.795], [-1.552, 2.686, 7.794], [-4.649, 2.737, 9.599], [-3.115, -0.013, 9.621], [-7.712, 2.659, 9.644], [-3.09, 5.4, 9.664], [-6.247, -0.016, 9.674], [-1.566, 2.666, 9.702], [-4.722, -2.692, 9.744], [-4.634, 4.504, 10.207], [-3.163, 1.764, 10.237], [-6.15, 1.78, 10.274], [-1.544, -0.853, 10.27], [-4.667, -0.828, 10.29], [-6.281, -3.671, 10.371], [-1.576, 4.462, 10.383], [-4.266, -2.527, 12.139], [-4.826, 1.54, 12.425], [-3.516, 6.024, 12.735], [-2.482, 2.039, 12.694], [-1.052, 0.184, 12.559], [-6.486, 3.292, 12.883], [-5.754, -0.656, 12.918], [-1.882, 4.308, 12.882], [-4.376, 3.839, 13.789], [-3.482, -0.384, 13.72], [-6.339, -2.973, 13.908], [-7.076, 1.216, 13.973], [-2.658, 2.021, 14.972], [-3.344, 6.031, 15.118], [-4.158, -2.483, 14.772], [-4.963, 1.587, 15.063], [-0.975, 0.245, 15.29], [-1.732, 4.256, 15.52], [-6.448, 3.377, 15.635], [-5.608, -0.667, 15.52], [-3.799, 3.796, 16.631], [-2.98, -0.085, 16.583], [-0.612, 2.398, 16.713], [-1.292, 6.377, 16.802], [-4.142, -2.458, 17.183], [-4.966, 1.541, 17.48], [-3.44, 6.04, 17.81], [-2.656, 1.962, 17.934], [-6.516, 3.406, 18.018], [-5.768, -0.752, 17.96], [-0.98, 0.21, 18.451], [-1.824, 4.233, 18.443], [-4.599, 3.715, 19.321], [-3.805, -0.376, 19.239], [-5.796, -2.755, 19.446], [-6.723, 1.164, 19.549], [-3.303, 6.098, 20.121], [-2.339, 2.052, 20.242]]}}, {"contact_face": "(001)", "contact_strains_percent": [5.6, -1.4], "area_angstrom2": 66.8, "formula": "Al72N72Rh45Si24", "electron_barrier_eV": 2.79, "hole_barrier_eV": 2.82, "interface_energy_J_per_m2": 2.22, "rough_electron_barrier_at_the_opposite_face_eV": 3.22, "k_mesh": [6, 2, 1], "largest_force_eV_per_angstrom": 0.017, "relaxation_settled": true, "thickest_mixed_layer_angstrom": 0.0, "contact_atoms": 69, "contact_atoms_over_3.6_angstrom_from_the_semiconductors": 49, "structure_from_the_learned_potential": {"lattice_angstrom": [[0.0, 5.38, 0.0], [-12.424, 0.0, 0.0], [-2.594, -1.463, 36.952]], "species": ["Rh", "Rh", "Rh", "Rh", "Rh", "Rh", "Si", "Si", "Si", "Rh", "Rh", "Rh", "Rh", "Rh", "Rh", "Si", "Si", "Si", "N", "N", "N", "N", "N", "N", "N", "N", "Al", "Al", "Al", "Al", "Al", "Al", "Al", "Al", "N", "N", "N", "N", "N", "N", "N", "N", "Al", "Al", "Al", "Al", "Al", "Al", "Al", "Al", "N", "N", "N", "N", "N", "N", "N", "N", "Al", "Al", "Al", "Al", "Al", "Al", "Al", "Al", "N", "N", "N", "N", "N", "N", "N", "N", "Al", "Al", "Al", "Al", "Al", "Al", "Al", "Al", "N", "N", "N", "N", "N", "N", "N", "N", "Al", "Al", "Al", "Al", "Al", "Al", "Al", "Al", "N", "N", "N", "N", "N", "N", "N", "N", "Al", "Al", "Al", "Al", "Al", "Al", "Al", "Al", "N", "N", "N", "N", "N", "N", "N", "N", "Al", "Al", "Al", "Al", "Al", "Al", "Al", "Al", "N", "N", "N", "N", "N", "N", "N", "N", "Al", "Al", "Al", "Al", "Al", "Al", "Al", "Al", "N", "N", "N", "N", "N", "N", "N", "N", "Al", "Al", "Al", "Al", "Al", "Al", "Al", "Al", "Rh", "Rh", "Rh", "Si", "Si", "Si", "Rh", "Rh", "Rh", "Rh", "Rh", "Rh", "Si", "Si", "Si", "Rh", "Rh", "Rh", "Rh", "Rh", "Rh", "Si", "Si", "Si", "Rh", "Rh", "Rh", "Rh", "Rh", "Rh", "Si", "Si", "Si", "Rh", "Rh", "Rh", "Rh", "Rh", "Rh", "Si", "Si", "Si", "Rh", "Rh", "Rh", "Rh", "Rh", "Rh", "Si", "Si", "Si"], "cartesian_positions_angstrom": [[-3.111, 2.025, -14.872], [-11.268, 1.95, -14.812], [-7.393, 1.943, -14.809], [-11.574, 4.648, -14.057], [-7.078, 4.643, -14.054], [-3.11, 4.726, -14.076], [-9.326, 3.003, -13.461], [-5.119, 3.429, -13.384], [-1.112, 3.43, -13.396], [-5.159, 1.101, -13.269], [-1.068, 1.107, -13.267], [-9.329, 5.123, -12.296], [-11.255, 2.67, -12.197], [-7.4, 2.664, -12.197], [-3.135, 2.727, -12.065], [-3.113, 0.452, -12.048], [-6.96, 0.315, -11.964], [-11.692, 0.315, -11.963], [-6.282, -0.001, -10.325], [-12.358, -0.0, -10.322], [-3.106, 0.02, -10.326], [-4.601, 2.696, -10.22], [-1.609, 2.697, -10.216], [-9.318, 5.341, -10.161], [-10.893, 2.659, -10.138], [-7.743, 2.659, -10.135], [-4.684, 4.466, -9.736], [-1.53, 4.465, -9.734], [-9.318, 1.764, -9.682], [-6.166, 1.815, -9.676], [-0.046, 1.817, -9.674], [-10.837, 4.434, -9.621], [-7.8, 4.434, -9.618], [-3.104, 1.821, -9.586], [-4.662, 4.5, -7.821], [-1.551, 4.501, -7.819], [-6.19, 1.784, -7.773], [-0.021, 1.784, -7.771], [-9.318, 1.783, -7.758], [-10.882, 4.478, -7.738], [-7.754, 4.479, -7.737], [-3.106, 1.784, -7.721], [-10.875, 2.674, -7.177], [-7.761, 2.673, -7.178], [-1.552, 2.702, -7.179], [-4.661, 2.702, -7.179], [-3.106, 5.372, -7.172], [-0.008, 0.002, -7.165], [-6.204, 0.002, -7.165], [-9.319, -0.002, -7.159], [-9.318, -0.006, -5.264], [-10.874, 2.684, -5.274], [-6.205, 5.379, -5.272], [-7.761, 2.683, -5.274], [-3.106, 5.373, -5.278], [-4.66, 2.698, -5.28], [-0.007, -0.001, -5.272], [-1.552, 2.698, -5.28], [-10.873, 4.478, -4.682], [-0.002, 1.794, -4.68], [-7.763, 4.478, -4.682], [-9.318, 1.79, -4.681], [-4.658, 4.483, -4.673], [-6.21, 1.794, -4.68], [-1.554, 4.483, -4.673], [-3.106, 1.795, -4.689], [-10.871, 4.483, -2.781], [0.0, 1.793, -2.781], [-7.765, 4.483, -2.781], [-9.318, 1.793, -2.781], [-4.659, 4.483, -2.781], [-6.212, 1.793, -2.781], [-1.553, 4.483, -2.781], [-3.106, 1.793, -2.781], [-9.318, 0.0, -2.193], [-10.871, 2.69, -2.193], [-6.212, 5.38, -2.193], [-7.765, 2.69, -2.193], [-3.106, 5.38, -2.193], [-4.659, 2.69, -2.193], [0.0, 0.0, -2.193], [-1.553, 2.69, -2.193], [-9.318, 0.0, -0.294], [-10.871, 2.69, -0.294], [-6.212, 5.38, -0.294], [-7.765, 2.69, -0.294], [-3.106, 5.38, -0.294], [-4.659, 2.69, -0.294], [0.0, 0.0, -0.294], [-1.553, 2.69, -0.294], [-10.871, 4.483, 0.294], [0.0, 1.793, 0.294], [-7.765, 4.483, 0.294], [-9.318, 1.793, 0.294], [-4.659, 4.483, 0.294], [-6.212, 1.793, 0.294], [-1.553, 4.483, 0.294], [-3.106, 1.793, 0.294], [-10.871, 4.483, 2.193], [0.0, 1.793, 2.193], [-7.765, 4.483, 2.193], [-9.318, 1.793, 2.193], [-4.659, 4.483, 2.193], [-6.212, 1.793, 2.193], [-1.553, 4.483, 2.193], [-3.106, 1.793, 2.193], [-9.318, 0.0, 2.781], [-10.871, 2.69, 2.781], [-6.212, 5.38, 2.781], [-7.765, 2.69, 2.781], [-3.106, 5.38, 2.781], [-4.659, 2.69, 2.781], [0.0, 0.0, 2.781], [-1.553, 2.69, 2.781], [-9.324, -0.001, 4.684], [-10.878, 2.689, 4.689], [-6.206, 5.379, 4.684], [-7.765, 2.688, 4.674], [-3.099, 5.382, 4.691], [-4.651, 2.689, 4.689], [-0.006, 0.002, 4.691], [-1.553, 2.692, 4.709], [-10.881, 4.483, 5.261], [-0.001, 1.788, 5.281], [-7.765, 4.48, 5.244], [-9.319, 1.797, 5.252], [-4.649, 4.484, 5.26], [-6.211, 1.797, 5.251], [-1.553, 4.489, 5.282], [-3.105, 1.789, 5.28], [-7.764, 4.479, 7.14], [-6.214, 1.802, 7.154], [-9.316, 1.802, 7.156], [-10.886, 4.483, 7.171], [-4.643, 4.484, 7.17], [-3.106, 1.785, 7.213], [0.001, 1.785, 7.214], [-1.552, 4.497, 7.216], [-9.317, 0.001, 7.696], [-6.212, 0.002, 7.694], [-7.765, 2.696, 7.727], [-4.673, 2.696, 7.739], [-10.857, 2.695, 7.743], [-1.552, 2.701, 7.754], [-12.413, 5.37, 7.796], [-3.115, 5.37, 7.793], [-9.315, 5.377, 9.579], [-6.216, 5.38, 9.577], [-7.766, 2.701, 9.66], [-4.682, 2.688, 9.662], [-10.849, 2.685, 9.666], [-1.553, 2.706, 9.678], [-12.408, 5.353, 9.768], [-3.121, 5.355, 9.763], [-12.41, 1.833, 10.204], [-3.122, 1.835, 10.2], [-7.764, 4.504, 10.216], [-9.288, 1.758, 10.243], [-6.242, 1.762, 10.242], [-10.755, 4.447, 10.316], [-4.775, 4.45, 10.309], [-1.554, 4.46, 10.426], [-12.01, 0.296, 12.102], [-3.515, 0.292, 12.094], [-7.764, 0.536, 12.265], [-1.551, 1.571, 12.76], [-5.635, 1.571, 12.806], [-9.899, 1.573, 12.815], [-9.832, 3.961, 12.892], [-5.708, 3.954, 12.877], [-1.552, 3.887, 12.937], [-3.626, 2.228, 13.998], [-11.908, 2.231, 14.012], [-7.775, 2.369, 14.128], [-11.871, 4.564, 14.201], [-3.668, 4.559, 14.178], [-7.773, 4.638, 14.203], [-1.553, 0.515, 14.883], [-5.737, 0.533, 14.906], [-9.812, 0.541, 14.924], [-5.651, 3.248, 15.638], [-9.895, 3.254, 15.661], [-1.554, 3.22, 15.661], [-7.786, 1.893, 16.4], [-11.927, 1.93, 16.368], [-3.611, 1.918, 16.346], [-7.774, 4.905, 16.563], [-11.928, 4.959, 16.554], [-3.611, 4.951, 16.52], [-5.701, 1.264, 17.606], [-9.859, 1.271, 17.639], [-1.556, 1.259, 17.638], [-5.686, 4.279, 17.769], [-9.858, 4.285, 17.801], [-1.561, 4.282, 17.792], [-7.771, 2.956, 18.505], [-11.919, 2.985, 18.512], [-3.632, 2.97, 18.475], [-7.793, 0.269, 19.254], [-11.916, 0.304, 19.322], [-3.619, 0.271, 19.245], [-5.709, 1.594, 19.946], [-9.865, 1.579, 20.013], [-1.548, 1.582, 20.006], [-5.704, 3.978, 20.117], [-9.842, 3.94, 20.152], [-1.569, 3.943, 20.148], [-7.754, 2.216, 21.185], [-11.921, 2.334, 21.294], [-3.66, 2.221, 21.17], [-7.784, 4.582, 21.372], [-11.922, 4.638, 21.501], [-3.627, 4.587, 21.369]]}, "structure_relaxed_in_r2scan": {"lattice_angstrom": [[0.0, 5.38, 0.0], [-12.424, 0.0, 0.0], [-2.595, -1.48, 36.971]], "species": ["Rh", "Rh", "Rh", "Rh", "Rh", "Rh", "Si", "Si", "Si", "Rh", "Rh", "Rh", "Rh", "Rh", "Rh", "Si", "Si", "Si", "N", "N", "N", "N", "N", "N", "N", "N", "Al", "Al", "Al", "Al", "Al", "Al", "Al", "Al", "N", "N", "N", "N", "N", "N", "N", "N", "Al", "Al", "Al", "Al", "Al", "Al", "Al", "Al", "N", "N", "N", "N", "N", "N", "N", "N", "Al", "Al", "Al", "Al", "Al", "Al", "Al", "Al", "N", "N", "N", "N", "N", "N", "N", "N", "Al", "Al", "Al", "Al", "Al", "Al", "Al", "Al", "N", "N", "N", "N", "N", "N", "N", "N", "Al", "Al", "Al", "Al", "Al", "Al", "Al", "Al", "N", "N", "N", "N", "N", "N", "N", "N", "Al", "Al", "Al", "Al", "Al", "Al", "Al", "Al", "N", "N", "N", "N", "N", "N", "N", "N", "Al", "Al", "Al", "Al", "Al", "Al", "Al", "Al", "N", "N", "N", "N", "N", "N", "N", "N", "Al", "Al", "Al", "Al", "Al", "Al", "Al", "Al", "N", "N", "N", "N", "N", "N", "N", "N", "Al", "Al", "Al", "Al", "Al", "Al", "Al", "Al", "Rh", "Rh", "Rh", "Si", "Si", "Si", "Rh", "Rh", "Rh", "Rh", "Rh", "Rh", "Si", "Si", "Si", "Rh", "Rh", "Rh", "Rh", "Rh", "Rh", "Si", "Si", "Si", "Rh", "Rh", "Rh", "Rh", "Rh", "Rh", "Si", "Si", "Si", "Rh", "Rh", "Rh", "Rh", "Rh", "Rh", "Si", "Si", "Si", "Rh", "Rh", "Rh", "Rh", "Rh", "Rh", "Si", "Si", "Si"], "cartesian_positions_angstrom": [[-3.106, 2.008, -14.874], [-11.249, 1.929, -14.811], [-7.396, 1.928, -14.808], [-11.586, 4.649, -14.053], [-7.05, 4.649, -14.048], [-3.107, 4.718, -14.079], [-9.32, 2.997, -13.47], [-5.09, 3.429, -13.416], [-1.123, 3.427, -13.422], [-5.137, 1.117, -13.258], [-1.077, 1.116, -13.26], [-9.319, 5.104, -12.292], [-11.24, 2.683, -12.201], [-7.399, 2.684, -12.199], [-3.11, 2.725, -12.039], [-3.105, 0.436, -12.038], [-6.936, 0.324, -11.962], [-11.702, 0.322, -11.964], [-6.288, 0.007, -10.307], [-12.348, 0.006, -10.308], [-3.106, 0.024, -10.304], [-4.596, 2.703, -10.205], [-1.615, 2.704, -10.205], [-9.318, 5.342, -10.161], [-10.895, 2.664, -10.117], [-7.741, 2.664, -10.116], [-4.686, 4.475, -9.734], [-1.526, 4.474, -9.734], [-9.318, 1.769, -9.675], [-6.166, 1.821, -9.671], [-0.046, 1.821, -9.672], [-10.837, 4.439, -9.618], [-7.799, 4.439, -9.617], [-3.105, 1.82, -9.579], [-4.661, 4.502, -7.81], [-1.551, 4.502, -7.81], [-6.189, 1.786, -7.76], [-0.024, 1.786, -7.76], [-9.318, 1.782, -7.745], [-10.881, 4.484, -7.727], [-7.755, 4.483, -7.727], [-3.106, 1.785, -7.712], [-10.876, 2.675, -7.181], [-7.76, 2.675, -7.181], [-1.552, 2.704, -7.178], [-4.661, 2.704, -7.178], [-3.106, 5.374, -7.17], [-0.009, 0.005, -7.163], [-6.204, 0.005, -7.163], [-9.318, -0.001, -7.155], [-9.318, -0.004, -5.258], [-10.875, 2.684, -5.272], [-6.205, 5.38, -5.266], [-7.761, 2.684, -5.272], [-3.106, 5.373, -5.272], [-4.659, 2.7, -5.274], [-0.007, 0.0, -5.266], [-1.553, 2.7, -5.274], [-10.873, 4.478, -4.685], [-0.002, 1.795, -4.683], [-7.763, 4.478, -4.685], [-9.318, 1.792, -4.684], [-4.658, 4.484, -4.675], [-6.21, 1.795, -4.683], [-1.554, 4.484, -4.675], [-3.106, 1.796, -4.692], [-10.871, 4.483, -2.781], [0.0, 1.793, -2.781], [-7.765, 4.483, -2.781], [-9.318, 1.793, -2.781], [-4.659, 4.483, -2.781], [-6.212, 1.793, -2.781], [-1.553, 4.483, -2.781], [-3.106, 1.793, -2.781], [-9.318, 0.0, -2.193], [-10.871, 2.69, -2.193], [-6.212, 5.38, -2.193], [-7.765, 2.69, -2.193], [-3.106, 5.38, -2.193], [-4.659, 2.69, -2.193], [0.0, 0.0, -2.193], [-1.553, 2.69, -2.193], [-9.318, 0.0, -0.294], [-10.871, 2.69, -0.294], [-6.212, 5.38, -0.294], [-7.765, 2.69, -0.294], [-3.106, 5.38, -0.294], [-4.659, 2.69, -0.294], [0.0, 0.0, -0.294], [-1.553, 2.69, -0.294], [-10.871, 4.483, 0.294], [0.0, 1.793, 0.294], [-7.765, 4.483, 0.294], [-9.318, 1.793, 0.294], [-4.659, 4.483, 0.294], [-6.212, 1.793, 0.294], [-1.553, 4.483, 0.294], [-3.106, 1.793, 0.294], [-10.871, 4.483, 2.193], [0.0, 1.793, 2.193], [-7.765, 4.483, 2.193], [-9.318, 1.793, 2.193], [-4.659, 4.483, 2.193], [-6.212, 1.793, 2.193], [-1.553, 4.483, 2.193], [-3.106, 1.793, 2.193], [-9.318, 0.0, 2.781], [-10.871, 2.69, 2.781], [-6.212, 5.38, 2.781], [-7.765, 2.69, 2.781], [-3.106, 5.38, 2.781], [-4.659, 2.69, 2.781], [0.0, 0.0, 2.781], [-1.553, 2.69, 2.781], [-9.322, 0.0, 4.679], [-10.876, 2.688, 4.684], [-6.208, 5.38, 4.679], [-7.765, 2.688, 4.67], [-3.1, 5.382, 4.683], [-4.653, 2.688, 4.684], [-0.005, 0.002, 4.684], [-1.553, 2.691, 4.699], [-10.879, 4.483, 5.264], [-0.0, 1.788, 5.285], [-7.765, 4.48, 5.252], [-9.317, 1.797, 5.261], [-4.651, 4.484, 5.263], [-6.213, 1.797, 5.26], [-1.553, 4.488, 5.285], [-3.105, 1.788, 5.284], [-7.766, 4.478, 7.139], [-6.216, 1.802, 7.156], [-9.314, 1.801, 7.158], [-10.884, 4.482, 7.161], [-4.646, 4.483, 7.159], [-3.107, 1.783, 7.201], [0.002, 1.783, 7.202], [-1.553, 4.491, 7.2], [-9.318, -0.002, 7.718], [-6.213, -0.001, 7.715], [-7.765, 2.698, 7.755], [-4.671, 2.697, 7.751], [-10.859, 2.697, 7.755], [-1.552, 2.697, 7.766], [-12.416, 5.365, 7.806], [-3.114, 5.365, 7.804], [-9.316, 5.374, 9.586], [-6.215, 5.376, 9.582], [-7.765, 2.704, 9.673], [-4.68, 2.69, 9.652], [-10.849, 2.689, 9.657], [-1.552, 2.693, 9.67], [-12.411, 5.344, 9.744], [-3.119, 5.345, 9.741], [-12.405, 1.818, 10.193], [-3.124, 1.819, 10.187], [-7.764, 4.509, 10.263], [-9.297, 1.758, 10.249], [-6.231, 1.759, 10.245], [-10.76, 4.447, 10.351], [-4.772, 4.447, 10.344], [-1.553, 4.449, 10.448], [-12.01, 0.36, 12.134], [-3.526, 0.359, 12.124], [-7.766, 0.553, 12.298], [-1.555, 1.624, 12.796], [-5.629, 1.612, 12.824], [-9.909, 1.61, 12.836], [-9.844, 3.968, 12.885], [-5.701, 3.964, 12.868], [-1.555, 3.928, 12.961], [-3.634, 2.276, 14.021], [-11.905, 2.278, 14.036], [-7.774, 2.387, 14.139], [-11.878, 4.608, 14.195], [-3.666, 4.604, 14.173], [-7.777, 4.641, 14.196], [-1.556, 0.527, 14.904], [-5.74, 0.538, 14.903], [-9.812, 0.542, 14.924], [-5.655, 3.233, 15.662], [-9.889, 3.229, 15.686], [-1.556, 3.196, 15.692], [-7.782, 1.883, 16.404], [-11.923, 1.916, 16.38], [-3.615, 1.907, 16.356], [-7.778, 4.906, 16.562], [-11.924, 4.95, 16.568], [-3.614, 4.946, 16.535], [-5.7, 1.249, 17.632], [-9.855, 1.261, 17.677], [-1.552, 1.248, 17.68], [-5.692, 4.274, 17.777], [-9.855, 4.281, 17.806], [-1.56, 4.275, 17.798], [-7.764, 2.965, 18.511], [-11.916, 2.986, 18.537], [-3.639, 2.971, 18.497], [-7.786, 0.27, 19.262], [-11.912, 0.298, 19.332], [-3.622, 0.272, 19.252], [-5.704, 1.594, 19.973], [-9.857, 1.557, 20.05], [-1.547, 1.559, 20.048], [-5.702, 3.975, 20.133], [-9.837, 3.922, 20.159], [-1.57, 3.923, 20.153], [-7.758, 2.201, 21.186], [-11.915, 2.33, 21.313], [-3.647, 2.198, 21.18], [-7.779, 4.566, 21.39], [-11.917, 4.62, 21.495], [-3.626, 4.567, 21.385]]}}], "notes_on_the_results": {"notes": ["the search could add or remove atoms at the chemical potentials given, as if from a reservoir, and the interface energy includes what that gained; had the two crystals been their only source, with pure elements left over, the same cells would give 2.53 J/m², or less if those elements reacted in turn"]}, "run_times": ["structure search with the learned potential PET-MAD, 2 runs (181 to 213 atoms): 1,177 to 1,426 s each on 16 vCPUs (AMD EPYC).", "r²SCAN relaxation in our DFT code, 2 runs (181 to 213 atoms): 210 to 429 s each on 16 vCPUs (AMD EPYC).", "r²SCAN single point in our DFT code (181 atoms): 554 s on 16 vCPUs (AMD EPYC).", "r²SCAN single point in our DFT code (213 atoms): 180 s on 16 vCPUs (AMD EPYC)."]}